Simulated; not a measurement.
{"formula": "Sb3TeSe6", "space_group": "P2_1/m", "property": "lattice thermal conductivity", "of": {"temperature_K": 300}, "method": {"name": "harmonic phonons by finite displacements in r²SCAN+rVV10", "program": "Our DFT code for the forces and phonopy 4.13 for the interpolation, with our own scripts for the force constants and sums", "known_error": "In our tests of r²SCAN, 11 of 136 crystals with a measured structure had an imaginary mode, and in 7 crystals whose lowest mode was at 20i to 73i cm⁻¹, VASP's lay within 9 cm⁻¹ of it."}, "notes": ["The electrons are smeared by 0.15 eV, which weakens any anomaly that comes from the Fermi surface.", "In a metal an imaginary mode can depend on the functional: in our test on a compound without moments, one of about 70i cm⁻¹ in r²SCAN was a real 75 in PBEsol.", "The k-points can move a metal's low modes far: in our tests a denser mesh raised one by half in one metal, and made a large imaginary one real in another.", "Wavevectors q are in the reciprocal axes of the conventional cell.", "The values leave out spin–orbit coupling."], "caution": "Some of these results are doubtful; see the notes after them.", "values": {"conductivity_W_per_m_K": null}, "structure": {"cell": {"a": 11.933, "b": 4.264, "c": 12.201, "beta": 108.36}, "sites": [["Sb", "2e", 0.0663, 0.25, 0.3446], ["Sb", "2e", 0.4232, 0.25, 0.8642], ["Sb", "2e", 0.6445, 0.25, 0.5611], ["Te", "2e", 0.8483, 0.25, 0.0389], ["Se", "2e", 0.0276, 0.25, 0.8758], ["Se", "2e", 0.2492, 0.25, 0.2729], ["Se", "2e", 0.403, 0.25, 0.0721], ["Se", "2e", 0.4296, 0.25, 0.6033], ["Se", "2e", 0.753, 0.25, 0.2009], ["Se", "2e", 0.8698, 0.25, 0.51]], "relaxed_in": "r²SCAN+rVV10", "starting_structure": "a calculated one from the Alexandria database"}, "ground_state": {"method": "r²SCAN+rVV10", "program": "our DFT code", "energy_above_hull_meV_per_atom": 80, "magnetic_order": "none"}, "notes_on_the_results": {"notes": ["No conductivity was calculated, since the Boltzmann equation needs every phonon to be real.", "The imaginary modes weren't calculated again with more k-points, although too few can make one where the bands are steep.", "There are imaginary modes at 8 of the 8 wavevectors that were calculated. The lowest calculated mode is 110i cm⁻¹ at q = (1/2, 0, 0). It has 65% of its kinetic energy on Se and 31% on Te, and moves the atoms mostly along b. Se moves furthest. So the crystal, as calculated, would distort at 0 K, unless zero-point motion prevents it. Heat can make such a structure stable, which harmonic phonons can't show.", "The remaining notes are on the crystal's structure and ground state.", "Spin–orbit coupling takes the ground state's density of states at the Fermi level from 0.09 to 0.11 per eV per atom."]}, "run_times": {"this_property": ["Our DFT code, r²SCAN+rVV10 single point, 161 runs: from 21 s (20 atoms, 96 k-points) to 3.8 min (40 atoms, 48 k-points) on 16 vCPUs, summing to 3.6 h.", "phonopy, phonon spectrum and thermal properties from given force constants (20 atoms): 2 s on 4 vCPUs (AMD EPYC).", "phonopy, phonon density of states from given force constants (20 atoms): 2 s on 4 vCPUs (AMD EPYC).", "Together these used 57 vCPU-hours."]}}